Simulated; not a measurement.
{"formula": "Pr3OsI3", "space_group": "P2_1/m", "property": "electric field gradients and quadrupole couplings", "method": {"name": "r²SCAN+rVV10", "program": "our DFT code", "known_error": "These runs use's own PAW data, which differ from the ground state's."}, "notes": ["The gradients are for atoms at rest. Vzz is the tensor's principal value of largest size. A coupling is the size of eQVzz/h, for the isotope's tabulated quadrupole moment Q (Stone, IAEA, INDC(NDS)-0833, 2021). A site's number counts its element's sites in the structure's order.", "Spin–orbit coupling is left out, which can move the gradients at and beside Os and I. In our tests it moved some heavy elements' by next to nothing, and Bi's in Bi₂Se₃ by over half.", "We haven't compared a gradient at Os with measurement, so the known error doesn't cover it.", "Any hyperfine field from the 4f moments of Pr is left out.", "The remaining notes are on the crystal's structure and ground state.", "Pr is calculated as trivalent, with its 4f electrons held in the core, so their moment and levels are left out. Its PAW file is pslibrary's, regenerated with an added f projector that was set by agreement with VASP.", "The ground state's values with spin–orbit coupling are our DFT code's without it, plus the changes that VASP finds in r²SCAN, since our DFT code can't add it with our PAW files that hold 4f electrons in the core."], "caution": "Some of these results are doubtful; see the notes after them.", "values": {"sites": {"Pr1": {"Vzz_1e21_V_per_m2": null}, "Pr2": {"Vzz_1e21_V_per_m2": null}, "Pr3": {"Vzz_1e21_V_per_m2": null}, "Os": {"Vzz_1e21_V_per_m2": -9.27, "asymmetry": 0.32, "Vzz_axis": "at 82° to its shortest bond (to Pr)", "isotope": "189Os", "quadrupole_coupling_size_MHz": 193, "highest_NQR_line_MHz": 98.0}, "I1": {"Vzz_1e21_V_per_m2": 7.1, "asymmetry": 0.07, "isotope": "127I", "quadrupole_coupling_size_MHz": 118, "highest_NQR_line_MHz": 35.4}, "I2": {"Vzz_1e21_V_per_m2": -6.91, "asymmetry": 0.92, "isotope": "127I", "quadrupole_coupling_size_MHz": 115, "highest_NQR_line_MHz": 30.8}, "I3": {"Vzz_1e21_V_per_m2": 6.71, "asymmetry": 0.48, "isotope": "127I", "quadrupole_coupling_size_MHz": 112, "highest_NQR_line_MHz": 32.1}}}, "structure": {"cell": {"a": 9.177, "b": 4.334, "c": 12.517, "beta": 93.31}, "sites": [["Pr", "2e", 0.1012, 0.25, 0.3867], ["Pr", "2e", 0.1163, 0.25, 0.8343], ["Pr", "2e", 0.6913, 0.25, 0.3811], ["Os", "2e", 0.1066, 0.25, 0.6193], ["I", "2e", 0.1405, 0.25, 0.1161], ["I", "2e", 0.6023, 0.25, 0.6365], ["I", "2e", 0.6272, 0.25, 0.1211]], "relaxed_in": "r²SCAN+rVV10", "starting_structure": "a calculated one from the Materials Project"}, "ground_state": {"method": "r²SCAN+rVV10", "program": "our DFT code", "energy_above_hull_meV_per_atom": 0, "magnetic_order_without_4f_moments": "none"}, "notes_on_the_results": {"notes": ["In 10²¹ V/m², Vzz comes out as −3.5 (asymmetry 0.58) at Pr1, −2.81 (asymmetry 0.77) at Pr2 and +3.6 (asymmetry 0.07) at Pr3. That isn't given as a value, since the 4f electrons are frozen as a round shell, which leaves out their own gradient.", "By Löwdin's projections in our DFT code, Os's d orbitals hold 7.28 electrons, and dxy + dx²−y² − (dxz + dyz)/2 − dz² is −0.09, with z along the axis of Vzz. These counts move charge from anions to cations, so they compare only between sites with like neighbours, and to about 0.03 electron. A positive imbalance makes Vzz more positive, but uneven p orbitals, which aren't counted, often outweigh it.", "Where the asymmetry is near 1, Vzz's sign and axis say little.", "The remaining notes are on the crystal's structure and ground state.", "Learned potentials relaxed some other structures of this formula and put them higher, and DFT didn't calculate them, so one may still be lower.", "The ground state's band edges weren't searched for again with spin–orbit coupling, so its gap with that may be too wide.", "In r²SCAN+rVV10, a gap as narrow as this crystal's is often half the real one, or less."]}, "run_times": {"this_property": ["Our DFT code, r²SCAN+rVV10 single point with electric field gradients (14 atoms, 72 k-points): 74 s on 4 vCPUs (Intel Xeon).", "Our DFT code, r²SCAN+rVV10 single point (14 atoms, 72 k-points): 25 s on 16 vCPUs (AMD EPYC).", "Together these used 12 vCPU-minutes."]}}